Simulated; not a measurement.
{"formula": "Zr5Sb3P", "space_group": "P6_3/mcm", "property": "Mössbauer parameters", "of": {"nucleus": "121Sb"}, "method": {"name": "r²SCAN", "program": "dft", "known_error": "In our tests its isomer shifts missed 16 measured ones by 0.5 mm/s on average, and its quadrupole couplings missed 83 measured ones of various elements, three of them Sb's, by 10% in the median."}, "notes": ["The parameters are for atoms at rest. Velocities are for the γ ray of 37.13 keV. The coupling is eQVzz, for the ground level's tabulated quadrupole moment Q of −543 mb (Stone, IAEA, INDC(NDS)-0833, 2021).", "The isomer shift is against InSb, from the density at the nucleus by a straight line that is fitted to the measured shifts of 16 sites. In our tests that line put InSb itself at +0.47 mm/s, and not at zero. How well it ranks similar crystals hasn't been tested.", "Spin–orbit coupling is left out, which can move the gradients at and beside Sb. In our tests it moved some heavy elements' by next to nothing, and Bi's in Bi₂Se₃ by over half."], "structure": {"cell": {"a": 8.521, "c": 6.012}, "sites": [["Zr", "4d", "1/3", "2/3", 0], ["Zr", "6g", 0.2505, 0, 0.25], ["Sb", "6g", 0.6004, 0, 0.25], ["P", "2b", 0, 0, 0]], "relaxed_in": "r²SCAN", "starting_structure": "a calculated one from the Materials Project"}, "values": {"sites": {"Sb": {"isomer_shift_mm_per_s": 1.77, "quadrupole_coupling_mm_per_s": -5.9, "Vzz_1e21_V_per_m2": 13.5, "asymmetry": 0.43, "Vzz_axis": "along c"}}}, "ground_state": {"method": "r²SCAN", "program": "dft", "energy_above_hull_meV_per_atom": 19, "magnetic_order": "none"}, "notes_on_the_results": {"notes": ["By Löwdin's projections, Sb's valence shell holds 1.49 s and 3.65 p electrons, of which the p orbital along the axis of Vzz holds 1.17 electrons, and the two across it 1.24 each on average. These counts move charge from anions to cations, so they compare only between sites with like neighbours, and to about 0.03 electron. In our tests an imbalance of under 0.2 electron followed the gradient poorly. In a few test crystals an s electron was worth about −19 mm/s of shift, and a p electron +1."]}, "run_times": {"this_property": ["r²SCAN single point with electric field gradients (18 atoms, 704 k-points): 14 s on 16 vCPUs (AMD EPYC).", "r²SCAN single point with electric field gradients (18 atoms, 288 k-points): 33 s on 4 vCPUs (AMD EPYC).", "r²SCAN single point (18 atoms, 288 k-points): 44 s on 4 vCPUs (AMD EPYC).", "Together these used 8.9 vCPU-minutes."]}}